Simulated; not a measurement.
{"formula": "Nb4GeC3", "space_group": "P6_3/mmc", "property": "Bader charges", "method": {"name": "r²SCAN, with Bader's analysis of the density", "program": "our DFT code", "known_error": "In our tests on over 100 crystals, our DFT code's and VASP's mean charges of an element differed by 0.01 e in the median, and by about 0.3 e at most, in perchlorates, where our DFT code's match a calculation with all the electrons."}, "notes": ["Sites are numbered by element in the order of the structure's list, and are given only where an element's atoms differ by 0.05 e or more.", "A Bader charge is not an oxidation state: in a salt it's usually smaller, and in an alloy it also counts how the atoms share the space.", "Our own script averages the atoms' charges, and gives any maximum of the density on a bond between two like atoms of a non-metal or metalloid to those atoms.", "Electrons between the atoms, as in an electride, count as an atom's unless the density has a maximum there."], "structure": {"cell": {"a": 3.183, "c": 23.368}, "sites": [["Nb", "4e", 0, 0, 0.1609], ["Nb", "4f", "1/3", "2/3", 0.0569], ["Ge", "2c", "1/3", "2/3", 0.25], ["C", "2a", 0, 0, 0], ["C", "4f", "1/3", "2/3", 0.6114]], "relaxed_in": "r²SCAN", "starting_structure": "a calculated one from the Open Quantum Materials Database"}, "values": {"mean_charges_e": {"Nb": 1.59, "Ge": -0.84, "C": -1.84}, "charges_of_unlike_sites_e": {"Nb1": 1.36, "Nb2": 1.82}, "mean_basin_volumes_Å3": {"Nb": 12.0, "Ge": 20.0, "C": 11.5}}, "ground_state": {"method": "r²SCAN", "program": "our DFT code", "energy_above_hull_meV_per_atom": 17, "magnetic_order": "none"}, "run_times": {"this_property": ["Our DFT code, r²SCAN single point with Bader charges (16 atoms, 768 k-points): 12 s on 16 vCPUs (AMD EPYC)."]}}